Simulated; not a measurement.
{"formula": "VNiGa", "space_group": "P6_3/mmc", "property": "magnetic moments under pressure", "method": {"name": "r²SCAN, from cells of slightly less and more volume with the shape and atoms relaxed, at 0 K", "program": "dft", "known_error": "In our tests of r²SCAN on three strongly magnetic metals, the net moment's fall with pressure was within 12% of the measured one in two of them, but three times too small in YFe₂, and in 29 crystals whose d ln m/d ln V was 1 or more, another meta-GGA found no magnetic order in half, and typically differed by a factor of two in the rest."}, "notes": ["r²SCAN can give V, Cr or Mn moments that are too large, or that the real metal lacks, and may then make it far too soft. In one test, on ten metals in which a third or more of the atoms were of those elements and had at least 1 μB, three bulk moduli were 24 to 43% below the measured ones, and the rest within 18%.", "The remaining notes are on the crystal's structure and ground state.", "r²SCAN can give a metal moments that are too large, or that the real one lacks, and can choose the wrong order.", "r²SCAN's large moments on V made several metals' volumes over 5% too large in our tests."], "caution": "The crystal's structure or ground state is in some doubt; see the notes after the results.", "values": {"log_moment_slope_with_log_volume": 1.95, "hydrostatic_bulk_modulus_GPa": 154}, "structure": {"cell": {"a": 4.146, "c": 5.163}, "sites": [["V", "2a", 0, 0, 0], ["Ni", "2c", "1/3", "2/3", 0.25], ["Ga", "2d", "1/3", "2/3", 0.75]], "relaxed_in": "r²SCAN", "starting_structure": "a calculated one from the Alexandria database"}, "ground_state": {"method": "r²SCAN", "program": "dft", "energy_above_hull_meV_per_atom": 0, "magnetic_order": "antiferromagnetic"}, "notes_on_the_results": {"notes": ["With 2% less and more volume (steps of 0.02 in ln V), and the shape and atoms relaxed, in the same magnetic order, the pressure changes by +3.23 and −2.93 GPa, which is a bulk modulus of 154 GPa. Each 1% of volume changes a by 0.27% and c by 0.46%.", "The integral of the spin density's size, which is 0.64 μB per atom, changes by −3.91% when squeezed and by +3.88% when stretched, so d ln m/d ln V is 1.95.", "The remaining notes are on the crystal's structure and ground state.", "In its magnetic order, a distortion strains the crystal by up to 0.7% and shifts atoms by up to 0.03 Å, which is averaged out in the structure that is given."]}, "run_times": {"this_property": ["r²SCAN relaxation in a fixed cell, 6 runs (24 atoms, 288 k-points, spin-polarised): from 63 s (1 step) to 2.0 min (3 steps) on 16 vCPUs (AMD EPYC), summing to 9.5 min."]}}